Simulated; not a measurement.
{"formula": "Cu7Ag", "space_group": "Pmmm", "property": "surface energy and work function", "of": {"face": "(0 1 1)", "terminations": ["Cu, with Cu at 0.48 Å, Cu at 0.79 Å, Cu at 1.26 Å and Ag at 1.65 Å beneath it as cut", "Cu, with Cu at 0.30 Å, Cu at 0.78 Å and Ag at 1.17 Å beneath it as cut"]}, "method": {"name": "r²SCAN on a slab", "program": "dft", "known_error": "In our r²SCAN tests, work functions were 0.2 eV too low on average and up to 0.7 (37 faces of 16 crystals), and five elements' mean surface energies within 21% of measurement; compounds' are untested."}, "notes": ["The surface stress is rough: in our test on one face of a metal, it went from 0.8 to 1.9 N/m with the mesh and the thickness.", "The cut breaks 47.4 Cu–Cu (2.51 to 3.11 Å) and 13.5 Cu–Ag (2.68 Å) bonds per nm², for the two new faces together.", "The slab's two sides differ, so its energy and stress are their means, and any pair of numbers is in the order of the terminations.", "The slab is bare and stoichiometric. A learned potential (PET-OMat) chose its cut and starting positions, from which r²SCAN relaxed it, with its middle held. A reconstruction may have been missed, and no other thickness was tried."], "values": {"mean_surface_energy_J_per_m2": 1.65, "work_function_eV": [4.4, 4.4], "mean_tensile_surface_stress_averaged_over_directions_N_per_m": 1.5, "outer_atoms_move_out_from_slab_middle_A": [{"Cu": -0.15}, {"Cu": -0.1}]}, "structure": {"cell": {"a": 2.634, "b": 3.479, "c": 10.666}, "sites": [["Cu", "1a", 0, 0, 0], ["Cu", "2q", 0, 0, 0.238], ["Cu", "2t", 0.5, 0.5, 0.1186], ["Cu", "2t", 0.5, 0.5, 0.3541], ["Ag", "1c", 0, 0, 0.5]], "relaxed_in": "r²SCAN", "starting_structure": "a calculated one from the Open Quantum Materials Database", "slab": {"atoms": 32, "thickness_A": 13.2, "surface_cell": {"a": 2.63, "b": 11.22, "gamma": 90.0}}}, "ground_state": {"method": "r²SCAN", "program": "dft", "energy_above_hull_meV_per_atom": 50, "magnetic_order": "none"}, "notes_on_the_results": {"notes": ["Another cut of this face gives 1.64 J/m², as the mean of its two sides.", "Another cut of this face gives 1.65 J/m²."]}, "run_times": {"this_property": ["The learned potential PET-OMat, first guess at the structure, which DFT may not use (8 atoms): 7 s on 4 vCPUs (AMD EPYC).", "The learned potential PET-OMat, screening and relaxations of candidate slabs, 4 runs (at most 112 atoms): from 17 s (1 face) to 2.7 min (14 faces) on 16 vCPUs (AMD EPYC), summing to 4.7 min.", "r²SCAN relaxation in a fixed cell (8 atoms, 154 k-points, cell with vacuum, 4 steps): 17 s on 4 vCPUs (AMD EPYC 9R45).", "r²SCAN single point, 3 runs: from 38 s (8 atoms, 336 k-points, cell with vacuum) to 2.5 min (24 atoms, 126 k-points, cell with vacuum) on 4 vCPUs, summing to 4.2 min.", "r²SCAN single point, 6 runs: from 31 s (8 atoms, 2,100 k-points) to 2.4 min (32 atoms, 105 k-points, cell with vacuum) on 16 vCPUs, summing to 7.8 min.", "r²SCAN single point, 2 runs: 79 s (8 atoms, 2,352 k-points) and 80 s (16 atoms, 1,176 k-points) on 4 vCPUs (Intel Xeon).", "r²SCAN relaxation in a fixed cell, 5 runs (cell with vacuum, 4 steps): from 28 s (16 atoms, 84 k-points) to 1.9 min (32 atoms, 56 k-points) on 16 vCPUs, summing to 5.4 min.", "Together these used 5.3 vCPU-hours.", "These runs were for 6 cuts of its faces together."]}}